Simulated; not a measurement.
{"formula": "SrBiSe2F", "space_group": "P4/nmm", "property": "infrared spectrum", "method": {"name": "r²SCAN+rVV10, from the harmonic vibrations at Γ and the Born charges, with the response to a field in r²SCAN", "program": "dft", "known_error": "In our tests of r²SCAN on 200 measured infrared and Raman lines of 41 crystals, half of the frequencies were within 1.6% and nine in ten within 7%, soft ones worst, but no intensity was compared with a measurement."}, "notes": ["By symmetry, the optical modes are 4A1g + B1g + 5Eg, seen in Raman spectra alone; and 4A2u + 4Eu, seen in infrared spectra alone.", "Only a few kinds of bond are examined in naming a mode's motion, so it may also stretch others.", "The lines are at their harmonic, transverse frequencies, and a negative one is imaginary. Stability away from Γ wasn't calculated. Intensities are areas, averaged over directions and for a mole of the formula as it's written. A relative one has the largest as 100, and is null where symmetry forbids the line. Brackets give the direction of the field that is absorbed. Only the main shares of the kinetic energy are given.", "The remaining notes are on the crystal's structure and ground state.", "The ground state's two gaps alone don't show whether spin–orbit coupling has inverted the bands.", "Without spin–orbit coupling, the gap in r²SCAN+rVV10 of a compound of Pb, Bi or Po can be far wider than the real one, as it is in PbTe and Bi₂Te₃.", "With spin–orbit coupling a gap in r²SCAN+rVV10 is usually too narrow, unless the bands are inverted, so it needn't be nearer the real one than the gap without."], "caution": "Some of these results are doubtful; see the notes after them.", "structure": {"origin_choice": 2, "cell": {"a": 4.143, "c": 14.498}, "sites": [["Sr", "2c", 0.25, 0.25, 0.0959], ["Bi", "2c", 0.25, 0.25, 0.6334], ["Se", "2c", 0.25, 0.25, 0.396], ["Se", "2c", 0.25, 0.25, 0.8141], ["F", "2a", 0.75, 0.25, 0]], "relaxed_in": "r²SCAN+rVV10", "starting_structure": "a calculated one, made by putting other elements into a structure from the Materials Project or the Crystallography Open Database and relaxing it with the learned potential PET-OMat"}, "values": {"infrared_active_lines": 8, "strongest_line_cm-1": null, "as_calculated_for_the_unstable_structure": {"strongest_line_cm-1": null, "its_intensity_km_per_mol": null, "total_intensity_km_per_mol": 3077, "highest_polar_longitudinal_frequency_cm-1": 370, "lines": [{"frequency_cm-1": -33, "symmetry": "Eu (⊥ c)", "relative_intensity": 100, "raman_active": false, "kinetic_energy": "Se 80%, Bi 19%", "motion": "stretches Bi–Se"}, {"frequency_cm-1": -4, "symmetry": "Eg", "relative_intensity": null, "raman_active": true, "kinetic_energy": "Bi 83%, Se 17%", "motion": "stretches Bi–Se"}, {"frequency_cm-1": 36, "symmetry": "Eg", "relative_intensity": null, "raman_active": true, "kinetic_energy": "Se 85%", "motion": "stretches Bi–Se"}, {"frequency_cm-1": 37, "symmetry": "Eu (⊥ c)", "relative_intensity": 2, "raman_active": false, "kinetic_energy": "Bi 36%, Sr 34%, Se 23%"}, {"frequency_cm-1": 59, "symmetry": "A1g", "relative_intensity": null, "raman_active": true, "kinetic_energy": "Bi 69%, Se 30%"}, {"frequency_cm-1": 63, "symmetry": "A2u (∥ c)", "relative_intensity": 3, "raman_active": false, "kinetic_energy": "Se 52%, Sr 44%"}, {"frequency_cm-1": 73, "symmetry": "Eg", "relative_intensity": null, "raman_active": true, "kinetic_energy": "Se 68%, Sr 29%"}, {"frequency_cm-1": 85, "symmetry": "A1g", "relative_intensity": null, "raman_active": true, "kinetic_energy": "Se 92%"}, {"frequency_cm-1": 106, "symmetry": "A2u (∥ c)", "relative_intensity": 0, "raman_active": false, "kinetic_energy": "Bi 36%, Se 34%, Sr 23%"}, {"frequency_cm-1": 120, "symmetry": "Eu (⊥ c)", "relative_intensity": 3, "raman_active": false, "kinetic_energy": "Se 63%, Sr 28%"}, {"frequency_cm-1": 140, "symmetry": "Eg", "relative_intensity": null, "raman_active": true, "kinetic_energy": "Sr 69%, Se 30%"}, {"frequency_cm-1": 159, "symmetry": "A1g", "relative_intensity": null, "raman_active": true, "kinetic_energy": "Sr 95%"}, {"frequency_cm-1": 196, "symmetry": "A2u (∥ c)", "relative_intensity": 18, "raman_active": false, "kinetic_energy": "Se 70%, Bi 16%", "motion": "stretches Bi–Se"}, {"frequency_cm-1": 225, "symmetry": "Eu (⊥ c)", "relative_intensity": 16, "raman_active": false, "kinetic_energy": "F 80%, Sr 19%", "motion": "stretches Sr–F"}, {"frequency_cm-1": 233, "symmetry": "A1g", "relative_intensity": null, "raman_active": true, "kinetic_energy": "Se 77%, Bi 20%", "motion": "stretches Bi–Se"}, {"frequency_cm-1": 237, "symmetry": "B1g", "relative_intensity": null, "raman_active": true, "kinetic_energy": "F 100%", "motion": "stretches Sr–F"}, {"frequency_cm-1": 286, "symmetry": "Eg", "relative_intensity": null, "raman_active": true, "kinetic_energy": "F 98%", "motion": "stretches Sr–F"}, {"frequency_cm-1": 317, "symmetry": "A2u (∥ c)", "relative_intensity": 18, "raman_active": false, "kinetic_energy": "F 77%", "motion": "stretches Sr–F"}]}}, "ground_state": {"method": "r²SCAN+rVV10", "program": "dft", "energy_above_hull_meV_per_atom": 7, "magnetic_order": "none"}, "notes_on_the_results": {"notes": ["The mode at 33i cm⁻¹ would give the strongest line if its frequency were real. No line or strength counts as a value, since the structure is unstable.", "The Born charges, as means over directions and each element's atoms, are 3.00 for Sr, 5.92 for Bi, −3.53 for Se and −1.86 for F. A line's dipole needn't follow from the mean Born charges, since their principal values run from 2.50 to 4.00 for Sr, from 2.56 to 7.60 for Bi, from −7.61 to −1.01 for Se and from −3.00 to −1.29 for F.", "An imaginary frequency means that in r²SCAN+rVV10 the crystal would distort along that vibration. Moving the atoms along the vibration at 33i cm⁻¹ would lower the space group to Aem2 or Pmn2_1, or further, depending on how its components are combined.", "Spin–orbit coupling more than halves the gap in r²SCAN+rVV10, so these values, which leave it out, may be far off."]}, "run_times": {"this_property": ["r²SCAN+rVV10 finite-difference Γ-point phonons with their ground state, 2 runs (10 atoms): 55 s (128 k-points) and 2.2 min (392 k-points) on 16 vCPUs (AMD EPYC).", "r²SCAN DFPT permittivity and Born charges with their ground state (10 atoms, 128 k-points, 1,024-point k-mesh for the density and further k-points of its own for the field's response): 62 s on 16 vCPUs (AMD EPYC).", "Together these used 66 vCPU-minutes."]}}